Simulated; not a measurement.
{"formula": "CaCu2O4", "space_group": "I4_1/amd", "property": "spin–orbit splittings at the band edges", "method": {"name": "r²SCAN with spin–orbit coupling", "program": "dft", "known_error": "In our tests on 11 semiconductors with no atom heavier than tellurium, r²SCAN's split-off energies were typically 5% under the measured ones (in Carrier and Wei, arXiv:cond-mat/0403409), while its gaps are usually too narrow, and its spin splittings have had only one test against measurement (Sakano et al., arXiv:1205.3005)."}, "notes": ["The bands, and so the gap, were made self-consistent with spin–orbit coupling, with no atom moved.", "The crystal has an inversion, which with time reversal keeps every level twofold, so no band's spins are split.", "Coordinates of k are in the reciprocal axes of the conventional cell.", "The remaining notes are on the crystal's structure and ground state.", "In our tests on oxides and fluorides of Cu or Ag that is beyond divalent, the gap in r²SCAN was typically 45 to 65% narrower than HSE06's, which may itself be too wide."], "values": {"r²SCAN_gap_without_the_coupling_eV": 0.9, "r²SCAN_gap_with_the_coupling_eV": 0.9, "valence_top_at": "Γ", "conduction_bottom_at": "near k = (0.49, 0.49, 0.47)", "valence_spin_splitting_meV": 0, "valence_spin_splitting_coefficient_α_eV_Å": 0, "conduction_spin_splitting_meV": 0, "conduction_spin_splitting_coefficient_α_eV_Å": 0}, "structure": {"origin_choice": 2, "cell": {"a": 5.433, "c": 12.375}, "sites": [["Ca", "4a", 0, 0.75, 0.125], ["Cu", "8d", 0, 0, 0.5], ["O", "16h", 0, 0.0276, 0.2599]], "relaxed_in": "r²SCAN", "starting_structure": "a calculated one from the Materials Project"}, "ground_state": {"method": "r²SCAN", "program": "dft", "energy_above_hull_meV_per_atom": 138, "magnetic_order": "none"}, "notes_on_the_results": {"notes": ["Without the coupling, neither edge is a threefold level that lies clear of the other bands, so no split-off energy is given.", "The remaining notes are on the crystal's structure and ground state.", "The crystal lies 138 meV per atom above another structure of this formula, one from the Materials Project in space group I4_1/a."]}, "run_times": {"this_property": ["r²SCAN+SOC single point with band energies (14 atoms, 75 k-points, with a search for the band edges): 1.7 min on 16 vCPUs (AMD EPYC)."]}}